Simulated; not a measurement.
{"formula": "CuCrO3", "space_group": "P-1", "property": "Bader charges", "method": {"name": "r²SCAN+U (U = 3 eV on Cu and 1 eV on Cr), with Bader's analysis of the density", "program": "our DFT code", "known_error": "In our tests on over 100 crystals, our DFT code's and VASP's mean charges of an element differed by 0.01 e in the median, and by about 0.3 e at most, in perchlorates, where our DFT code's match a calculation with all the electrons."}, "notes": ["Sites are numbered by element in the order of the structure's list, and are given only where an element's atoms differ by 0.05 e or more.", "A Bader charge is not an oxidation state: in a salt it's usually smaller, and in an alloy it also counts how the atoms share the space.", "Our own script averages the atoms' charges, and gives any maximum of the density on a bond between two like atoms of a non-metal or metalloid to those atoms.", "The remaining notes are on the crystal's structure and ground state.", "In our tests on ten oxides and oxychlorides of divalent Cu, the gap in r²SCAN with a U missed measured ones by 0.4 eV on average, and was from 1.0 too narrow to 0.4 too wide.", "r²SCAN+U can choose the wrong magnetic order, or give one to a crystal that really has none."], "caution": "The crystal's structure or ground state is in some doubt; see the notes after the results.", "structure": {"cell": {"a": 2.97, "b": 5.472, "c": 6.975, "alpha": 69.21, "beta": 72.76, "gamma": 79.63}, "sites": [["Cu", "2i", 0.2241, 0.307, 0.1609], ["Cr", "2i", 0.2276, 0.289, 0.6789], ["O", "2i", 0.062, 0.6914, 0.0567], ["O", "2i", 0.2604, 0.9309, 0.2947], ["O", "2i", 0.3538, 0.428, 0.378]], "relaxed_in": "r²SCAN+U (U = 3 eV on Cu and 1 eV on Cr)", "starting_structure": "a calculated one from the Alexandria database"}, "values": {"mean_charges_e": {"Cu": 1.21, "Cr": 2.05, "O": -1.09}, "charges_of_unlike_sites_e": {"O1": -1.08, "O2": -1.04, "O3": -1.15}, "mean_basin_volumes_Å3": {"Cu": 9.1, "Cr": 7.0, "O": 11.4}}, "ground_state": {"method": "r²SCAN+U", "program": "our DFT code", "energy_above_hull_meV_per_atom": 85, "magnetic_order": "ferrimagnetic", "kind_of_order_is_decided_in_this_method": false}, "notes_on_the_results": {"notes": ["The remaining notes are on the crystal's structure and ground state.", "Another structure of this formula, one from Alexandria in space group R-3, lies 16 meV per atom below the crystal.", "The magnetic order is undecided, since the lowest states are too close to rank with confidence."]}, "run_times": {"this_property": ["Our DFT code, r²SCAN+U single point with Bader charges (10 atoms, 455 k-points, spin-polarised): 53 s on 16 vCPUs (Intel Xeon)."]}}